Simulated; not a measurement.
{"material": "amorphous SiO₂/largely crystalline HfO₂ with an oxide layer of 75% V and 25% W", "family": "dipole layers between amorphous silica and largely crystalline hafnia", "design": {"dopant": "W", "codopant": "V", "share": 75}, "added_cations_1e14_per_cm2": {"V": 5.44, "W": 1.81}, "method": "Learned potentials made this structure. NEP89 quenched the two films, and PET-MAD relaxed them, and then, with every mass set to 25 u, melted the middle of the stack at 5000 K, held it at 3200 K for 4.5 ps, cooled it to 1400 K in 9 ps and then to 100 K, and relaxed it. r²SCAN at 500 eV (PAW, Γ point, dipole correction) then relaxed it for up to 12 steps, towards 0.12 eV/Å. Atoms tagged 0 stayed where the potentials put them, and those tagged 2 moved as one body. The undoped stacks' and crystalline oxides' values were calculated beforehand in the DFT code, with the same PAW files. A threshold shift is the vacuum step of a blank, which is the same stack with a layer of HfO₂, less this stack's.", "check_against_measurements": "This method missed its check: for six elements, differences between mean shifts were 0.32 V off, where 0.25 was allowed and predicting no change gives 0.44. That supports a large change's direction, and not its size. The other quantities are unchecked. No measured shift was compared for V. No measured shift was compared for W.", "limits": "There is no silicon channel, gate metal or fixed charge, and the layer was put at the interface by hand. The potentials have no explicit long-range electrostatics. PET-MAD's energies favour large dipoles more than r²SCAN's do, so it probably exaggerates differences between layers. The slab's free faces can set its gap. The melt's height is fixed by an assumed volume for each oxide, which the added thickness mostly repeats.", "note": "This is one small glass. Its step scatters from glass to glass by 0.6 to 1.2 V, depending on the layer, so only the mean of many is a prediction. A state's shares are as the DFT code divides it among the atoms, and another division would give other shares.", "zero_of_the_shifts": "The blank only adds HfO₂ to HfO₂, which should shift nothing, yet its vacuum step lies 0.26 ± 0.05 V from that of the stack with no layer, for an unknown cause. So the zero of these shifts is unsure by about that much, and those from the blank were mostly more negative than the measured ones. This layer's mean shift is negative from the blank and positive from the stack with no layer, so the calculation doesn't show which way it moves a threshold.", "threshold_shift_of_all_cells_V": {"mean": -0.19, "standard_error": 0.072, "cells": 119, "mean_from_the_stack_with_no_layer": 0.081}, "r2SCAN": {"vacuum_step_hafnia_less_silica_eV": -1.123, "slab_gap_eV": 1.813, "highest_filled_state_shares": {"Si": 0.0, "O": 0.95, "Hf": 0.05, "W": 0.0, "V": 0.0}, "lowest_empty_state_shares": {"Si": 0.0, "O": 0.23, "Hf": 0.03, "W": 0.0, "V": 0.74}, "threshold_shift_V": -0.655, "largest_force_left_eV_per_angstrom": 0.099, "dopants": {"V": {"effective_coordination_number": 3.83, "oxygen_bond_angstrom": 1.717, "share_of_its_oxygens_on_Si": 0.18, "share_of_its_oxygens_on_Hf": 0.59}, "W": {"effective_coordination_number": 4.66, "oxygen_bond_angstrom": 1.847, "share_of_its_oxygens_on_Si": 0.2, "share_of_its_oxygens_on_Hf": 0.6}}, "Si_O_Si_bridges": 44, "oxygens_on_one_Si": 8, "O_O_bonds": 0}, "structure_from_the_learned_potentials": {"cell_angstrom": [10.5, 10.5, 30.0], "elements": "Si O O Si O O O O O O O O O O Si O O O O Si O Si O Si O O O Si O O Si O Si Si O O O O O Si O O Si Si Si Si Si O O O O O O Si Si O O O Si Si Si Si O O O O O O Si Si O O O O O Hf O O Hf Hf O O O Hf Hf O Hf O Hf O O Hf O O O O O O O O O O Hf Hf O Hf O Hf Hf Hf O O Hf O O O O O O O O Hf O O O O O O Hf O O Hf O Hf Hf O Hf O Hf Hf Hf O O O W V O W O O O O O O O O O O V V V O O V O O O O O V O O O", "tags": "01100000110010110111111101010010011001101110101111100110110000110000011012222112121222122211122222122121112111112111221112112121122211112221212211111111111111111111111111111", "positions_angstrom": [[5.218, 5.362, 7.918], [0.894, 6.497, 11.73], [10.227, 3.138, 9.008], [4.324, 3.213, 6.029], [1.137, 1.319, 5.845], [6.629, 0.207, 6.048], [0.399, 10.289, 7.999], [4.559, 6.758, 7.359], [1.687, 4.526, 9.973], [0.948, 0.147, 14.739], [2.836, 3.386, 5.387], [2.194, 7.564, 6.575], [0.85, 8.558, 10.019], [7.838, 1.337, 8.165], [1.341, 3.093, 9.235], [7.826, 3.794, 9.109], [4.456, 1.588, 6.158], [8.789, 8.908, 9.443], [7.301, 6.726, 10.369], [9.608, 2.555, 12.206], [5.203, 5.462, 9.505], [4.6, 9.698, 9.331], [3.897, 0.092, 10.463], [5.182, 2.415, 14.652], [0.028, 6.51, 5.427], [10.391, 1.192, 12.563], [10.154, 7.907, 7.58], [1.276, 8.072, 11.507], [5.563, 3.87, 5.153], [4.366, 4.037, 7.452], [3.053, 1.315, 11.116], [4.326, 9.26, 6.207], [7.028, 4.199, 5.855], [9.282, 4.465, 8.865], [0.693, 9.129, 12.596], [3.38, 8.829, 8.571], [7.637, 2.713, 6.063], [5.95, 8.884, 9.842], [6.219, 4.329, 11.561], [1.472, 2.885, 6.124], [5.237, 6.663, 11.934], [7.732, 8.865, 11.813], [7.475, 8.368, 10.279], [0.607, 7.782, 6.257], [0.5, 5.123, 10.955], [0.201, 0.11, 6.378], [0.997, 0.168, 13.096], [3.577, 2.6, 14.653], [8.936, 3.071, 13.613], [5.841, 2.289, 13.16], [2.534, 6.806, 19.006], [1.792, 2.91, 7.715], [9.182, 0.542, 6.066], [6.049, 5.775, 10.84], [7.717, 2.225, 9.595], [9.522, 5.233, 7.476], [6.293, 1.996, 10.367], [4.018, 2.594, 11.38], [10.381, 8.952, 8.812], [7.81, 1.194, 6.563], [5.103, 0.162, 6.599], [3.623, 8.076, 7.146], [9.73, 5.512, 10.015], [8.71, 2.103, 10.915], [5.194, 0.178, 8.207], [0.514, 9.245, 5.543], [6.644, 5.122, 7.15], [0.252, 3.848, 5.651], [9.777, 5.136, 5.889], [5.614, 2.807, 11.632], [1.871, 1.851, 10.126], [8.309, 4.967, 5.167], [3.506, 7.084, 21.23], [5.406, 8.461, 23.022], [5.407, 5.742, 22.838], [1.909, 6.997, 24.419], [1.908, 5.743, 22.838], [8.984, 1.95, 18.775], [9.029, 5.996, 20.659], [5.404, 1.741, 24.411], [5.106, 7.757, 19.384], [3.654, 0.448, 24.776], [3.515, 1.911, 21.248], [7.155, 9.579, 23.308], [0.156, 4.334, 23.325], [1.903, 3.216, 23.029], [0.024, 8.752, 19.409], [7.153, 2.889, 24.845], [8.903, 1.742, 24.414], [8.906, 3.22, 23.033], [0.516, 1.774, 20.045], [3.764, 3.138, 19.568], [6.809, 9.788, 21.163], [7.155, 8.143, 24.842], [1.899, 0.493, 22.824], [8.91, 5.748, 22.844], [8.903, 0.494, 22.825], [1.908, 8.464, 23.021], [8.84, 10.025, 19.462], [0.154, 2.888, 24.847], [5.404, 0.491, 22.824], [0.396, 7.094, 20.598], [3.656, 4.331, 23.318], [2.123, 0.529, 20.67], [0.121, 4.665, 21.26], [5.406, 5.97, 20.714], [3.658, 8.145, 24.84], [1.837, 5.575, 20.693], [2.4, 3.485, 16.026], [7.506, 3.245, 19.484], [7.129, 4.599, 21.025], [3.703, 4.584, 21.162], [5.407, 6.995, 24.42], [0.201, 9.989, 21.059], [4.126, 2.828, 17.444], [2.08, 9.246, 19.455], [7.153, 0.447, 24.781], [3.659, 5.7, 24.793], [6.99, 8.048, 14.657], [9.12, 4.582, 19.169], [1.038, 3.57, 14.505], [3.657, 9.58, 23.304], [4.932, 4.916, 18.977], [5.732, 3.844, 15.34], [7.157, 5.7, 24.798], [3.574, 5.048, 16.454], [8.907, 8.466, 23.03], [3.761, 9.732, 21.15], [0.058, 3.305, 18.316], [5.406, 3.216, 23.026], [0.164, 5.701, 24.801], [1.903, 1.741, 24.412], [3.454, 1.034, 19.053], [5.259, 0.608, 20.71], [4.646, 0.58, 17.342], [3.695, 7.335, 14.077], [0.158, 9.582, 23.306], [0.151, 0.447, 24.781], [8.909, 6.998, 24.426], [7.143, 8.7, 19.51], [7.156, 4.334, 23.323], [0.73, 4.443, 16.827], [3.654, 2.889, 24.842], [0.161, 8.144, 24.84], [9.82, 3.89, 15.104], [9.357, 1.001, 20.301], [5.943, 6.298, 16.743], [5.302, 4.604, 16.976], [9.237, 3.008, 16.548], [1.281, 1.879, 17.056], [2.897, 8.172, 11.59], [2.406, 0.679, 12.466], [5.838, 10.345, 18.825], [7.528, 0.094, 13.877], [7.116, 7.063, 20.795], [5.56, 1.24, 15.7], [6.734, 3.676, 17.703], [2.868, 10.299, 16.66], [4.226, 7.876, 12.692], [1.269, 0.209, 16.481], [6.306, 8.013, 16.279], [0.063, 3.839, 11.841], [0.344, 9.694, 17.476], [3.396, 8.006, 19.793], [7.402, 8.522, 17.389], [5.698, 2.42, 19.906], [5.193, 9.354, 12.995], [9.274, 5.509, 15.066], [5.066, 9.086, 16.472], [6.932, 9.25, 13.336], [8.071, 1.834, 20.959], [1.877, 3.994, 19.279], [8.914, 7.531, 19.229]]}, "structure_after_r2SCAN": {"cell_angstrom": [10.5, 10.5, 30.0], "elements": "Si O O Si O O O O O O O O O O Si O O O O Si O Si O Si O O O Si O O Si O Si Si O O O O O Si O O Si Si Si Si Si O O O O O O Si Si O O O Si Si Si Si O O O O O O Si Si O O O O O Hf O O Hf Hf O O O Hf Hf O Hf O Hf O O Hf O O O O O O O O O O Hf Hf O Hf O Hf Hf Hf O O Hf O O O O O O O O Hf O O O O O O Hf O O Hf O Hf Hf O Hf O Hf Hf Hf O O O W V O W O O O O O O O O O O V V V O O V O O O O O V O O O", "tags": "01100000110010110111111101010010011001101110101111100110110000110000011012222112121222122211122222122121112111112111221112112121122211112221212211111111111111111111111111111", "positions_angstrom": [[5.218, 5.362, 7.918], [0.967, 6.436, 11.712], [10.236, 3.122, 9.011], [4.324, 3.213, 6.029], [1.137, 1.319, 5.845], [6.629, 0.207, 6.048], [0.399, 10.289, 7.999], [4.559, 6.758, 7.359], [1.727, 4.487, 9.958], [0.9, 0.113, 14.588], [2.836, 3.386, 5.387], [2.194, 7.564, 6.575], [0.862, 8.496, 9.98], [7.838, 1.337, 8.165], [1.353, 3.062, 9.231], [7.843, 3.815, 9.094], [4.456, 1.588, 6.158], [8.787, 8.912, 9.39], [7.33, 6.702, 10.327], [9.634, 2.475, 12.122], [5.2, 5.467, 9.505], [4.613, 9.682, 9.316], [3.951, 0.084, 10.461], [5.321, 2.204, 14.439], [0.028, 6.51, 5.427], [10.42, 1.083, 12.33], [10.154, 7.907, 7.58], [1.34, 8.0, 11.447], [5.563, 3.87, 5.153], [4.366, 4.037, 7.452], [3.08, 1.3, 11.082], [4.326, 9.26, 6.207], [7.028, 4.199, 5.855], [9.307, 4.462, 8.862], [0.75, 9.048, 12.529], [3.38, 8.829, 8.571], [7.637, 2.713, 6.063], [5.958, 8.848, 9.8], [6.231, 4.304, 11.528], [1.472, 2.885, 6.124], [5.301, 6.659, 11.934], [7.79, 8.879, 11.723], [7.486, 8.344, 10.215], [0.607, 7.782, 6.257], [0.541, 5.078, 10.934], [0.201, 0.11, 6.378], [1.011, 0.103, 12.958], [3.724, 2.417, 14.437], [9.054, 2.918, 13.58], [5.959, 2.094, 12.944], [2.782, 6.496, 18.694], [1.792, 2.91, 7.715], [9.182, 0.542, 6.066], [6.078, 5.762, 10.823], [7.708, 2.241, 9.546], [9.522, 5.233, 7.476], [6.247, 2.023, 10.214], [4.012, 2.604, 11.335], [10.381, 8.952, 8.812], [7.81, 1.194, 6.563], [5.103, 0.162, 6.599], [3.623, 8.076, 7.146], [9.778, 5.504, 10.004], [8.653, 2.085, 10.882], [5.194, 0.178, 8.207], [0.514, 9.245, 5.543], [6.644, 5.122, 7.15], [0.252, 3.848, 5.651], [9.777, 5.136, 5.889], [5.621, 2.78, 11.516], [1.887, 1.804, 10.091], [8.309, 4.967, 5.167], [3.713, 6.809, 20.938], [5.628, 8.153, 22.698], [5.63, 5.434, 22.514], [2.132, 6.689, 24.095], [2.131, 5.435, 22.514], [9.21, 1.68, 18.538], [9.238, 5.725, 20.353], [5.626, 1.433, 24.087], [5.331, 7.454, 19.078], [3.876, 0.14, 24.452], [3.736, 1.6, 20.927], [7.377, 9.271, 22.984], [0.379, 4.026, 23.001], [2.126, 2.908, 22.705], [0.227, 8.467, 19.094], [7.375, 2.581, 24.521], [9.125, 1.433, 24.09], [9.128, 2.912, 22.708], [0.692, 1.491, 19.852], [3.969, 2.854, 19.274], [7.023, 9.474, 20.86], [7.377, 7.835, 24.518], [2.122, 0.185, 22.5], [9.132, 5.44, 22.52], [9.125, 0.186, 22.501], [2.13, 8.155, 22.697], [9.033, 9.756, 19.202], [0.376, 2.58, 24.523], [5.626, 0.182, 22.5], [0.609, 6.79, 20.256], [3.878, 4.023, 22.994], [2.332, 0.228, 20.356], [0.347, 4.365, 20.924], [5.622, 5.69, 20.424], [3.88, 7.837, 24.516], [2.055, 5.296, 20.386], [2.6, 3.325, 15.83], [7.695, 2.956, 19.183], [7.317, 4.294, 20.723], [3.924, 4.29, 20.851], [5.629, 6.687, 24.096], [0.415, 9.668, 20.757], [4.303, 2.625, 17.163], [2.289, 8.931, 19.149], [7.375, 0.139, 24.456], [3.882, 5.392, 24.469], [7.152, 7.914, 14.411], [9.28, 4.329, 18.884], [1.217, 3.417, 14.314], [3.879, 9.272, 22.98], [5.146, 4.667, 18.682], [5.913, 3.618, 15.083], [7.379, 5.392, 24.474], [3.806, 4.881, 16.175], [9.129, 8.158, 22.706], [3.991, 9.438, 20.815], [0.252, 3.068, 18.118], [5.629, 2.908, 22.702], [0.386, 5.393, 24.477], [2.125, 1.433, 24.088], [3.592, 0.771, 18.71], [5.49, 0.327, 20.416], [4.802, 0.284, 17.063], [3.731, 7.376, 14.015], [0.38, 9.274, 22.982], [0.374, 0.139, 24.457], [9.131, 6.69, 24.102], [7.33, 8.406, 19.219], [7.378, 4.026, 22.999], [0.915, 4.257, 16.627], [3.876, 2.581, 24.518], [0.383, 7.836, 24.516], [10.034, 3.767, 14.998], [9.533, 0.7, 20.061], [6.243, 6.051, 16.477], [5.515, 4.384, 16.722], [9.423, 2.849, 16.412], [1.482, 1.687, 16.873], [2.963, 8.124, 11.497], [2.441, 0.633, 12.418], [6.011, 10.048, 18.54], [7.684, 0.05, 13.813], [7.33, 6.766, 20.504], [5.689, 0.993, 15.445], [6.931, 3.408, 17.409], [3.018, 10.095, 16.272], [4.281, 7.895, 12.636], [1.42, 0.047, 16.26], [6.524, 7.778, 16.036], [0.07, 3.78, 11.778], [0.52, 9.518, 17.254], [3.618, 7.711, 19.489], [7.643, 8.333, 17.097], [5.888, 2.118, 19.547], [5.264, 9.363, 12.941], [9.494, 5.388, 14.931], [5.236, 8.795, 16.268], [7.014, 9.251, 13.239], [8.171, 1.502, 20.658], [2.102, 3.714, 18.982], [9.109, 7.268, 18.936]]}, "run_times": ["melt and quench of 2 cells with the learned potential PET-MAD, 64 runs (173 atoms): 3,516 to 6,441 s each on 4 vCPUs (AMD EPYC).", "r²SCAN relaxation, 128 runs (173 atoms): 107 to 1,546 s each on 16 vCPUs (AMD EPYC, Intel Xeon).", "HSE06 single point, 4 runs (173 atoms): 647 to 3,188 s each on 16 vCPUs (AMD EPYC, Intel Xeon)."]}